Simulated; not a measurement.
{"material": "amorphous Hf₂La₂O₇ on GaAs", "family": "amorphous insulators on silicon, germanium and other cubic channels", "design": {"channel": "GaAs", "host": "Hf", "guest": "La", "share": 0.5, "nitrogen": 0}, "what": "one periodic stack of amorphous Hf₂La₂O₇ and GaAs(001), with two interfaces", "formula": "Ga48Hf22La22As40O89", "method": "A stack is periodic, with two abrupt interfaces on GaAs(001), and has no native oxide, interlayer, hydrogen or fixed charge. Both of the channel's faces end in Ga. The insulator has just enough extra anions to take the electrons of the faces' cut bonds. The insulator was melted and quenched between the faces by the learned potential PET-MAD, with every mass set to 25 u, under restraints that keep the channel whole, its back bonds free of anions, the anions apart and the film unpolarised. Then r²SCAN relaxed it for up to about eight steps at one k-point, with the channel's inner planes held, and lined up the two sides by the potentials at their atoms. The insulator's edges are medians over 6 cells of the glass alone, which PET-MAD quenched and r²SCAN relaxed. They are from PBE0 with 1/ε∞ of exact exchange, in one snapshot of PET-MAD's zero-point and 300 K vibrations. The channel's edges are HSE06's at r²SCAN's lattice, with the valence edge raised as spin–orbit coupling raises r²SCAN's. The code is our DFT code, but for the channel's lattice and spin–orbit shift and the glass's ε∞, which are VASP's.", "check_against_measurements": {"summary": "This method failed its check, against internal photoemission from one group on 12 channels and photoemission from seven groups on silicon. Between channels, a change in the insulator's conduction edge over the channel's valence edge was 0.68 eV off (root mean square), where 0.5 was allowed and predicting no change gives 0.70. A change of insulator was 0.69 eV off for electrons, against 0.64, and 0.87 for holes, against 0.92. Without silica, both were about twice as far off as predicting no change. Against internal photoemission, the conduction edges of insulators other than silica lay 0.5 eV too low on silicon, on average, and 0.5 eV too high on germanium. Barriers for holes were 0.7 eV too high on average, and Al₂O₃'s and HfO₂'s on silicon 0.9 to 2.3 eV too high. Nine of the alloy channels weren't compared, SiGe among them. The channel's gap, which the barrier for electrons subtracts, is unchecked, as are the density, the permittivity and the bonds.", "properties": {}}, "caveats": ["The potential feels no long-range field, and it sets where the ions near the interface end up, and so the interface's dipole. Melting eight pairs again in r²SCAN moved their mean barriers by up to 0.7 eV, and the standard errors leave that out.", "A stack has a gap if r²SCAN gives it over 0.3 eV at its one k-point. The others are averaged in, and the mean is unsound if they are the majority.", "By our own rule, a cell is partly crystallised if its cations' strongest Bragg peak is over half a perfect crystal's. Glassy ones have 0.15 to 0.4 of it, and some lie between.", "The hybrid's gaps of these glasses can miss those of real films by about 2 eV either way. Silica's is 9.9 eV against a measured 8.9 (Afanas'ev and Stesmans, 2000)."], "against_photoemission": "This very pair wasn't compared. In the check's AlLaO₃ on GaAs, the insulator's conduction edge over the channel's valence edge is 0.48 eV above one group's measured value, and the barrier for holes is 0.13 eV below what follows from that group's gap of the insulator. This design may miss by another amount.", "this_stack": {"electron_barrier_ev": 2.17, "hole_barrier_ev": 2.363, "r2scan_gap_at_one_k_point_ev": 1.764}, "mean_of_all_stacks": {"electron_barrier_ev": 1.934, "hole_barrier_ev": 2.599, "percent_with_a_gap": 100.0}, "partly_crystallised": false, "strongest_bragg_peak_of_the_cations": 0.344, "mean_atom_of_the_channel_faces": {"bonds_to_insulator_anions": 2.0, "bonds_to_insulator_cations": 0.0, "bonds_along_the_face": 0.0, "share_with_under_four_bonds": 0.0}, "largest_force_left_ev_angstrom": 0.076, "quench_ps": 13.8, "structure_from_learned_potential": {"lattice_angstrom": [[11.336, 0.0, 0.0], [0.0, 11.336, 0.0], [0.0, 0.0, 31.942]], "sites_fractional": [["Ga", 0.0007, 0.0407, 0.4455], ["Ga", 0.2156, 0.25, 0.4465], ["Ga", 0.0597, 0.5492, 0.4441], ["Ga", 0.2584, 0.7683, 0.4396], ["Ga", 0.4781, 0.9629, 0.4465], ["Ga", 0.7572, 0.2657, 0.4486], ["Ga", 0.5207, 0.5325, 0.4374], ["Ga", 0.74, 0.7289, 0.4508], ["As", 0.1331, 0.3904, 0.3976], ["As", 0.3733, 0.1281, 0.408], ["As", 0.1205, 0.8938, 0.4019], ["As", 0.3776, 0.6373, 0.3957], ["As", 0.6315, 0.382, 0.4003], ["As", 0.8651, 0.1363, 0.3991], ["As", 0.631, 0.8704, 0.4033], ["As", 0.8836, 0.6273, 0.4035], ["Ga", 0.9995, 0.2559, 0.3554], ["Ga", 0.2518, 0.0057, 0.3566], ["Ga", 0.0021, 0.757, 0.3569], ["Ga", 0.2585, 0.5062, 0.3526], ["Ga", 0.501, 0.2519, 0.3578], ["Ga", 0.75, 0.0004, 0.356], ["Ga", 0.5077, 0.7565, 0.3538], ["Ga", 0.758, 0.5036, 0.3555], ["As", 0.125, 0.125, 0.3105], ["As", 0.375, 0.375, 0.3105], ["As", 0.125, 0.625, 0.3105], ["As", 0.375, 0.875, 0.3105], ["As", 0.625, 0.125, 0.3105], ["As", 0.875, 0.375, 0.3105], ["As", 0.625, 0.625, 0.3105], ["As", 0.875, 0.875, 0.3105], ["Ga", 0.0, 0.0, 0.2662], ["Ga", 0.25, 0.25, 0.2662], ["Ga", 0.0, 0.5, 0.2662], ["Ga", 0.25, 0.75, 0.2662], ["Ga", 0.5, 0.0, 0.2662], ["Ga", 0.75, 0.25, 0.2662], ["Ga", 0.5, 0.5, 0.2662], ["Ga", 0.75, 0.75, 0.2662], ["As", 0.125, 0.375, 0.2218], ["As", 0.375, 0.125, 0.2218], ["As", 0.125, 0.875, 0.2218], ["As", 0.375, 0.625, 0.2218], ["As", 0.625, 0.375, 0.2218], ["As", 0.875, 0.125, 0.2218], ["As", 0.625, 0.875, 0.2218], ["As", 0.875, 0.625, 0.2218], ["Ga", 0.0, 0.25, 0.1775], ["Ga", 0.25, 0.0, 0.1775], ["Ga", 0.0, 0.75, 0.1775], ["Ga", 0.25, 0.5, 0.1775], ["Ga", 0.5, 0.25, 0.1775], ["Ga", 0.75, 0.0, 0.1775], ["Ga", 0.5, 0.75, 0.1775], ["Ga", 0.75, 0.5, 0.1775], ["As", 0.125, 0.125, 0.1331], ["As", 0.375, 0.375, 0.1331], ["As", 0.125, 0.625, 0.1331], ["As", 0.375, 0.875, 0.1331], ["As", 0.625, 0.125, 0.1331], ["As", 0.875, 0.375, 0.1331], ["As", 0.625, 0.625, 0.1331], ["As", 0.875, 0.875, 0.1331], ["Ga", 0.0005, 0.9954, 0.085], ["Ga", 0.2527, 0.2508, 0.0884], ["Ga", 0.0033, 0.4976, 0.0885], ["Ga", 0.2466, 0.7486, 0.0893], ["Ga", 0.5006, 0.001, 0.0893], ["Ga", 0.7593, 0.2413, 0.0886], ["Ga", 0.5026, 0.4955, 0.0881], ["Ga", 0.7533, 0.7484, 0.0886], ["As", 0.1331, 0.3795, 0.0418], ["As", 0.3803, 0.1291, 0.0455], ["As", 0.1193, 0.8569, 0.0411], ["As", 0.3662, 0.6198, 0.0438], ["As", 0.6323, 0.3629, 0.047], ["As", 0.8766, 0.1221, 0.0357], ["As", 0.6281, 0.8765, 0.0445], ["As", 0.8729, 0.616, 0.0447], ["Ga", 0.9936, 0.276, 0.9969], ["Ga", 0.2608, 0.9875, 0.0081], ["Ga", 0.0043, 0.7092, 0.9947], ["Ga", 0.2263, 0.5251, 0.9917], ["Ga", 0.5197, 0.2382, 0.9994], ["Ga", 0.7126, 0.0199, 0.9943], ["Ga", 0.4759, 0.7691, 0.0071], ["Ga", 0.7614, 0.474, 0.0017], ["O", 0.2169, 0.7918, 0.9423], ["La", 0.8432, 0.5355, 0.521], ["O", 0.0452, 0.4818, 0.4979], ["O", 0.3054, 0.5405, 0.9392], ["O", 0.0701, 0.0771, 0.8794], ["O", 0.1737, 0.0695, 0.9708], ["O", 0.1627, 0.1168, 0.713], ["O", 0.3912, 0.9917, 0.7204], ["O", 0.9921, 0.6828, 0.6931], ["O", 0.4412, 0.4939, 0.4865], ["O", 0.9232, 0.3117, 0.8788], ["O", 0.5963, 0.9879, 0.581], ["La", 0.9319, 0.6296, 0.8369], ["O", 0.1571, 0.6684, 0.4707], ["La", 0.7284, 0.3226, 0.606], ["O", 0.0863, 0.5261, 0.8812], ["O", 0.9254, 0.0042, 0.8044], ["La", 0.0466, 0.847, 0.6496], ["O", 0.7405, 0.9375, 0.9447], ["La", 0.8516, 0.3577, 0.7511], ["Hf", 0.0251, 0.3027, 0.5135], ["O", 0.5493, 0.9911, 0.4974], ["O", 0.6609, 0.5402, 0.9626], ["La", 0.5157, 0.3, 0.7025], ["O", 0.2027, 0.9144, 0.544], ["La", 0.5098, 0.0943, 0.7823], ["O", 0.8687, 0.1793, 0.6366], ["Hf", 0.9785, 0.4323, 0.9182], ["La", 0.7172, 0.3752, 0.8623], ["La", 0.6207, 0.0573, 0.894], ["O", 0.3712, 0.8524, 0.4691], ["La", 0.0087, 0.8235, 0.5247], ["La", 0.4337, 0.8647, 0.5445], ["O", 0.2382, 0.6806, 0.724], ["O", 0.0743, 0.2836, 0.9448], ["Hf", 0.4878, 0.5109, 0.9427], ["O", 0.2199, 0.4888, 0.7723], ["O", 0.6376, 0.1646, 0.7351], ["O", 0.5812, 0.2158, 0.5644], ["O", 0.6709, 0.4756, 0.5509], ["O", 0.4947, 0.7071, 0.9526], ["La", 0.7389, 0.7845, 0.5962], ["O", 0.3993, 0.7308, 0.7776], ["O", 0.6345, 0.7295, 0.8068], ["O", 0.5643, 0.4234, 0.6464], ["O", 0.3437, 0.4409, 0.6993], ["O", 0.9415, 0.9731, 0.4916], ["Hf", 0.9358, 0.1663, 0.8391], ["O", 0.822, 0.1419, 0.5514], ["O", 0.8036, 0.8405, 0.6612], ["Hf", 0.949, 0.1002, 0.5916], ["O", 0.7502, 0.4991, 0.8078], ["O", 0.6034, 0.7437, 0.5426], ["La", 0.3904, 0.5383, 0.6323], ["Hf", 0.2205, 0.0607, 0.5737], ["O", 0.3777, 0.936, 0.8062], ["O", 0.8908, 0.7662, 0.7835], ["La", 0.4461, 0.2974, 0.5151], ["O", 0.196, 0.5426, 0.6019], ["O", 0.3938, 0.9037, 0.9857], ["O", 0.3834, 0.6698, 0.5514], ["La", 0.3986, 0.3562, 0.841], ["O", 0.8167, 0.0694, 0.875], ["Hf", 0.027, 0.0545, 0.7504], ["O", 0.6419, 0.2112, 0.4845], ["Hf", 0.19, 0.6604, 0.9042], ["O", 0.6334, 0.6113, 0.4712], ["O", 0.0798, 0.1748, 0.4659], ["O", 0.6178, 0.1741, 0.6472], ["O", 0.6101, 0.13, 0.9692], ["O", 0.9215, 0.6605, 0.5786], ["O", 0.7422, 0.9128, 0.747], ["Hf", 0.5384, 0.5822, 0.5335], ["O", 0.8086, 0.2546, 0.8102], ["O", 0.8843, 0.3923, 0.9743], ["O", 0.9065, 0.1654, 0.7274], ["Hf", 0.1867, 0.1561, 0.9176], ["La", 0.935, 0.9269, 0.9132], ["Hf", 0.0875, 0.5756, 0.7332], ["La", 0.0029, 0.5069, 0.6263], ["O", 0.2262, 0.3251, 0.5], ["O", 0.934, 0.9258, 0.588], ["O", 0.3783, 0.1856, 0.6557], ["O", 0.0821, 0.1698, 0.5556], ["O", 0.8392, 0.7347, 0.4962], ["O", 0.9073, 0.7608, 0.953], ["La", 0.7137, 0.7215, 0.9269], ["La", 0.1908, 0.9253, 0.8426], ["O", 0.1562, 0.9175, 0.771], ["O", 0.0771, 0.7705, 0.8705], ["O", 0.9742, 0.5244, 0.7752], ["O", 0.3853, 0.2579, 0.7716], ["O", 0.6006, 0.6599, 0.6279], ["La", 0.2053, 0.3041, 0.7408], ["Hf", 0.4883, 0.8117, 0.829], ["O", 0.0661, 0.192, 0.7932], ["O", 0.365, 0.1518, 0.5587], ["O", 0.5568, 0.2219, 0.8493], ["O", 0.2235, 0.8757, 0.6833], ["Hf", 0.6644, 0.0921, 0.531], ["O", 0.5308, 0.4799, 0.8853], ["La", 0.7627, 0.0633, 0.691], ["O", 0.0687, 0.4375, 0.698], ["Hf", 0.8489, 0.7874, 0.721], ["O", 0.3567, 0.9862, 0.6139], ["O", 0.485, 0.5004, 0.7898], ["O", 0.4652, 0.3524, 0.9645], ["Hf", 0.2976, 0.8513, 0.7437], ["O", 0.5322, 0.8586, 0.8905], ["O", 0.3098, 0.0048, 0.8999], ["Hf", 0.7828, 0.8912, 0.8095], ["La", 0.2414, 0.5345, 0.5313], ["O", 0.4243, 0.4469, 0.5654], ["O", 0.9504, 0.3813, 0.5658], ["O", 0.2833, 0.263, 0.8854], ["Hf", 0.2792, 0.0424, 0.6737], ["O", 0.1235, 0.0463, 0.6266], ["O", 0.5168, 0.6022, 0.7127], ["O", 0.8169, 0.808, 0.8669], ["O", 0.8724, 0.3297, 0.4825], ["Hf", 0.4878, 0.118, 0.6094], ["Hf", 0.3673, 0.5669, 0.7468], ["Hf", 0.6628, 0.5565, 0.6735], ["O", 0.6735, 0.4304, 0.7268], ["O", 0.6153, 0.9558, 0.824], ["Hf", 0.6349, 0.5796, 0.7703], ["O", 0.3304, 0.7489, 0.8704], ["O", 0.8408, 0.533, 0.897], ["Hf", 0.3752, 0.8554, 0.9246], ["O", 0.8063, 0.4804, 0.6462], ["O", 0.7432, 0.6477, 0.7224], ["O", 0.9679, 0.9321, 0.7084], ["O", 0.0907, 0.591, 0.9646]]}, "structure_after_r2scan": {"lattice_angstrom": [[11.336, 0.0, 0.0], [0.0, 11.336, 0.0], [0.0, 0.0, 31.942]], "sites_fractional": [["Ga", 0.0005, 0.035, 0.4448], ["Ga", 0.213, 0.2474, 0.4457], ["Ga", 0.0553, 0.5465, 0.444], ["Ga", 0.2544, 0.7648, 0.4391], ["Ga", 0.4744, 0.9591, 0.4453], ["Ga", 0.7534, 0.2617, 0.4477], ["Ga", 0.5191, 0.5302, 0.4373], ["Ga", 0.7377, 0.7245, 0.4509], ["As", 0.1295, 0.3887, 0.3973], ["As", 0.3715, 0.1266, 0.4076], ["As", 0.1197, 0.8918, 0.4008], ["As", 0.3757, 0.6345, 0.3956], ["As", 0.6298, 0.3808, 0.4], ["As", 0.8636, 0.1326, 0.3989], ["As", 0.6293, 0.8673, 0.4031], ["As", 0.8822, 0.6268, 0.4029], ["Ga", 0.9976, 0.2538, 0.3557], ["Ga", 0.2518, 0.0052, 0.3563], ["Ga", 0.0012, 0.7555, 0.3565], ["Ga", 0.2565, 0.5038, 0.3527], ["Ga", 0.4998, 0.2503, 0.3578], ["Ga", 0.748, 0.9981, 0.3559], ["Ga", 0.506, 0.7546, 0.3538], ["Ga", 0.7574, 0.5031, 0.3555], ["As", 0.125, 0.125, 0.3105], ["As", 0.375, 0.375, 0.3105], ["As", 0.125, 0.625, 0.3105], ["As", 0.375, 0.875, 0.3105], ["As", 0.625, 0.125, 0.3105], ["As", 0.875, 0.375, 0.3105], ["As", 0.625, 0.625, 0.3105], ["As", 0.875, 0.875, 0.3105], ["Ga", 0.0, 0.0, 0.2662], ["Ga", 0.25, 0.25, 0.2662], ["Ga", 0.0, 0.5, 0.2662], ["Ga", 0.25, 0.75, 0.2662], ["Ga", 0.5, 0.0, 0.2662], ["Ga", 0.75, 0.25, 0.2662], ["Ga", 0.5, 0.5, 0.2662], ["Ga", 0.75, 0.75, 0.2662], ["As", 0.125, 0.375, 0.2218], ["As", 0.375, 0.125, 0.2218], ["As", 0.125, 0.875, 0.2218], ["As", 0.375, 0.625, 0.2218], ["As", 0.625, 0.375, 0.2218], ["As", 0.875, 0.125, 0.2218], ["As", 0.625, 0.875, 0.2218], ["As", 0.875, 0.625, 0.2218], ["Ga", 0.0, 0.25, 0.1775], ["Ga", 0.25, 0.0, 0.1775], ["Ga", 0.0, 0.75, 0.1775], ["Ga", 0.25, 0.5, 0.1775], ["Ga", 0.5, 0.25, 0.1775], ["Ga", 0.75, 0.0, 0.1775], ["Ga", 0.5, 0.75, 0.1775], ["Ga", 0.75, 0.5, 0.1775], ["As", 0.125, 0.125, 0.1331], ["As", 0.375, 0.375, 0.1331], ["As", 0.125, 0.625, 0.1331], ["As", 0.375, 0.875, 0.1331], ["As", 0.625, 0.125, 0.1331], ["As", 0.875, 0.375, 0.1331], ["As", 0.625, 0.625, 0.1331], ["As", 0.875, 0.875, 0.1331], ["Ga", 0.9992, 0.9953, 0.0847], ["Ga", 0.2515, 0.2511, 0.0882], ["Ga", 0.0026, 0.4974, 0.0884], ["Ga", 0.245, 0.7492, 0.0888], ["Ga", 0.5009, 0.9998, 0.0893], ["Ga", 0.7582, 0.2416, 0.0884], ["Ga", 0.5001, 0.497, 0.0878], ["Ga", 0.7516, 0.7496, 0.0882], ["As", 0.1298, 0.3778, 0.0414], ["As", 0.3781, 0.1261, 0.0462], ["As", 0.114, 0.8552, 0.0409], ["As", 0.361, 0.6169, 0.0433], ["As", 0.6273, 0.3619, 0.0477], ["As", 0.8719, 0.1206, 0.0355], ["As", 0.6242, 0.8745, 0.0432], ["As", 0.8677, 0.6134, 0.0453], ["Ga", 0.9875, 0.2754, 0.9972], ["Ga", 0.2564, 0.9864, 0.0087], ["Ga", 0.9962, 0.7053, 0.9944], ["Ga", 0.2184, 0.5222, 0.9905], ["Ga", 0.5138, 0.2369, 0.0001], ["Ga", 0.7059, 0.0202, 0.9931], ["Ga", 0.4688, 0.7667, 0.0061], ["Ga", 0.7537, 0.4731, 0.0019], ["O", 0.2013, 0.7863, 0.9429], ["La", 0.8391, 0.5289, 0.5207], ["O", 0.0411, 0.4769, 0.4973], ["O", 0.295, 0.5379, 0.9383], ["O", 0.0559, 0.0734, 0.8799], ["O", 0.1738, 0.0747, 0.9722], ["O", 0.158, 0.1091, 0.7105], ["O", 0.3843, 0.9811, 0.7179], ["O", 0.9769, 0.6815, 0.695], ["O", 0.4388, 0.4912, 0.4861], ["O", 0.9055, 0.2953, 0.8804], ["O", 0.5931, 0.9809, 0.5796], ["La", 0.9135, 0.6241, 0.8367], ["O", 0.1521, 0.666, 0.4704], ["La", 0.7235, 0.3155, 0.6051], ["O", 0.0687, 0.5217, 0.8817], ["O", 0.9323, 0.997, 0.8025], ["La", 0.0338, 0.8389, 0.6494], ["O", 0.7331, 0.9391, 0.9434], ["La", 0.8424, 0.3543, 0.7483], ["Hf", 0.0206, 0.2971, 0.5123], ["O", 0.5451, 0.9863, 0.4961], ["O", 0.6489, 0.5386, 0.964], ["La", 0.5068, 0.2945, 0.7008], ["O", 0.1996, 0.9093, 0.5421], ["La", 0.5012, 0.0808, 0.7785], ["O", 0.8636, 0.1696, 0.6344], ["Hf", 0.9626, 0.4223, 0.9173], ["La", 0.7058, 0.3662, 0.8597], ["La", 0.6071, 0.0484, 0.892], ["O", 0.3671, 0.8499, 0.4679], ["La", 0.0075, 0.8146, 0.5238], ["La", 0.4287, 0.8593, 0.5433], ["O", 0.2256, 0.6735, 0.7228], ["O", 0.0641, 0.28, 0.9447], ["Hf", 0.4767, 0.5065, 0.9423], ["O", 0.2082, 0.4817, 0.7705], ["O", 0.6306, 0.1633, 0.7341], ["O", 0.5775, 0.2086, 0.5631], ["O", 0.6676, 0.4696, 0.5507], ["O", 0.483, 0.7018, 0.952], ["La", 0.7317, 0.7824, 0.5956], ["O", 0.3899, 0.7228, 0.7755], ["O", 0.6145, 0.7126, 0.8095], ["O", 0.5595, 0.4166, 0.6448], ["O", 0.3311, 0.4308, 0.6974], ["O", 0.9423, 0.9656, 0.4905], ["Hf", 0.9306, 0.1591, 0.8362], ["O", 0.8192, 0.1348, 0.5488], ["O", 0.7839, 0.8385, 0.6624], ["Hf", 0.9446, 0.0918, 0.5897], ["O", 0.7377, 0.493, 0.806], ["O", 0.6002, 0.7388, 0.5411], ["La", 0.3855, 0.5327, 0.6309], ["Hf", 0.2157, 0.0551, 0.5717], ["O", 0.363, 0.9273, 0.8044], ["O", 0.875, 0.766, 0.7848], ["La", 0.4443, 0.2916, 0.5136], ["O", 0.1907, 0.5327, 0.6], ["O", 0.3852, 0.9001, 0.9847], ["O", 0.3805, 0.6642, 0.5524], ["La", 0.3894, 0.3454, 0.8387], ["O", 0.8018, 0.0439, 0.864], ["Hf", 0.0218, 0.05, 0.7475], ["O", 0.6378, 0.2057, 0.4831], ["Hf", 0.1739, 0.6567, 0.9036], ["O", 0.6328, 0.6063, 0.4708], ["O", 0.0782, 0.1701, 0.4648], ["O", 0.6109, 0.1671, 0.646], ["O", 0.6041, 0.131, 0.969], ["O", 0.9201, 0.6548, 0.5792], ["O", 0.733, 0.9168, 0.7493], ["Hf", 0.5348, 0.5767, 0.5341], ["O", 0.8055, 0.2503, 0.808], ["O", 0.8768, 0.3905, 0.9754], ["O", 0.901, 0.1625, 0.7258], ["Hf", 0.1768, 0.1511, 0.9172], ["La", 0.9252, 0.9167, 0.9115], ["Hf", 0.0748, 0.5701, 0.733], ["La", 0.9972, 0.4987, 0.6247], ["O", 0.2252, 0.3208, 0.499], ["O", 0.925, 0.9177, 0.5873], ["O", 0.3706, 0.1767, 0.6535], ["O", 0.0778, 0.1644, 0.5542], ["O", 0.8362, 0.7287, 0.4963], ["O", 0.8942, 0.7555, 0.9539], ["La", 0.7, 0.7161, 0.9264], ["La", 0.1753, 0.9232, 0.8394], ["O", 0.1466, 0.9095, 0.7679], ["O", 0.0627, 0.7686, 0.8702], ["O", 0.9624, 0.5215, 0.7752], ["O", 0.375, 0.2451, 0.7705], ["O", 0.5924, 0.6507, 0.6253], ["La", 0.1961, 0.298, 0.7377], ["Hf", 0.4743, 0.8035, 0.8286], ["O", 0.061, 0.1868, 0.7918], ["O", 0.3606, 0.1452, 0.5568], ["O", 0.5482, 0.2118, 0.8485], ["O", 0.2157, 0.8658, 0.6804], ["Hf", 0.6611, 0.0858, 0.5294], ["O", 0.5201, 0.4681, 0.8855], ["La", 0.7551, 0.0585, 0.6899], ["O", 0.0531, 0.4326, 0.6978], ["Hf", 0.8338, 0.7857, 0.7225], ["O", 0.3524, 0.9775, 0.6114], ["O", 0.4713, 0.4902, 0.7871], ["O", 0.4522, 0.354, 0.9681], ["Hf", 0.2885, 0.8429, 0.7415], ["O", 0.5163, 0.8546, 0.8906], ["O", 0.2932, 0.9984, 0.8993], ["Hf", 0.7782, 0.8998, 0.8119], ["La", 0.2392, 0.5281, 0.53], ["O", 0.4209, 0.4404, 0.5643], ["O", 0.9434, 0.3734, 0.5651], ["O", 0.272, 0.2587, 0.8852], ["Hf", 0.2728, 0.0324, 0.6709], ["O", 0.1179, 0.0382, 0.6245], ["O", 0.5013, 0.5934, 0.7087], ["O", 0.8032, 0.7985, 0.8671], ["O", 0.8689, 0.3258, 0.4814], ["Hf", 0.483, 0.1104, 0.6074], ["Hf", 0.3554, 0.5597, 0.7444], ["Hf", 0.6553, 0.5509, 0.6721], ["O", 0.6635, 0.4275, 0.7251], ["O", 0.6003, 0.9449, 0.8233], ["Hf", 0.6211, 0.5734, 0.7696], ["O", 0.3148, 0.7411, 0.8703], ["O", 0.8242, 0.5222, 0.8967], ["Hf", 0.3586, 0.8498, 0.9239], ["O", 0.8003, 0.4729, 0.6469], ["O", 0.7246, 0.6488, 0.7222], ["O", 0.9539, 0.9286, 0.7072], ["O", 0.081, 0.5868, 0.9652]]}, "definitions": "The barrier for holes is the channel's valence edge less the insulator's, and that for electrons is the insulator's conduction edge less the channel's. By our own rule, the glass's valence edge passes over one filled level for every 20 anions, which in oxides usually puts it 0.2 to 0.7 eV under the highest, and with nitrogen can put it further. Its conduction edge passes over up to as many empty levels that are spread over fewer than ten atoms.", "run_times": ["r²SCAN and HSE06 on the channel's crystal in our DFT code (8 atoms): 46 s on 16 vCPUs (Intel Xeon).", "melt, quench and vibrations of the glass with PET-MAD, 6 runs (99 atoms): 818 to 2,254 s each on 4 vCPUs (AMD EPYC, Intel Xeon).", "r²SCAN relaxation of the glass in our DFT code, 6 runs (99 atoms): 129 to 934 s each on 16 vCPUs (AMD EPYC, Intel Xeon).", "levels of the glass in our DFT code, once with HSE06 and twice with dielectric-dependent PBE0, 6 runs (99 atoms): 466 to 1,230 s each on 16 vCPUs (AMD EPYC, Intel Xeon).", "melt and quench of the insulator on the channel with PET-MAD, 10 runs (221 atoms): 683 to 1,491 s each on 16 vCPUs (AMD EPYC, Intel Xeon).", "r²SCAN relaxation of the stack in our DFT code, 10 runs (221 atoms): 325 to 814 s each on 16 vCPUs (AMD EPYC, Intel Xeon)."]}